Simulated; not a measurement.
{"formula": "Tl3SmSb2Se6", "space_group": "C2/m", "property": "orbital make-up of the electronic states", "method": {"name": "r²SCAN+rVV10, with Löwdin's projections of the states", "program": "our DFT code", "known_error": "In our tests on 61 crystals, our DFT code and VASP agreed within 0.05 eV on a centre and 1 point on a share nine times in ten, but another choice of orbitals often changes a share by 10 to 60% of itself, and typically moves a centre by 0.1 eV, or by 0.3 for an early metal's d and 0.7 for a metal's p."}, "notes": ["Our DFT code projects the states on free atoms' orbitals, made orthogonal by Löwdin's method, and our own script averages over energy, so counts and shares are approximate.", "A shell's centre is the mean energy of the middle 80% of its filled states, over all its element's atoms, and its marks are the means around their 10% and 90% points. Its count includes its share of the bonds, so a formally empty shell has one too.", "Energies are from the valence-band top, and states are counted down to −17 eV. A shell may have gaps between its marks, so its centre is a mean and needn't be a level. Weight in a distant band can pull a mark far out, and the centre too.", "The shares of the highest filled and the lowest empty state are means over any states that are degenerate with them. Those within 0.3 eV can differ, since a flatter band nearby can outweigh that state.", "The rest of the states lies in shells that aren't named, such as most elements' outer s, or in no orbital, as between the atoms. Most metals' empty p shells aren't projected on, so their neighbours' counts and shares take in part of that weight.", "The d shell of Sm is wide enough to take in part of the neighbours' states, so its weight in the filled states can be too high.", "These states are calculated without spin–orbit coupling, which would split Sb 5p, Se 4p and Tl 6p.", "The remaining notes are on the crystal's structure and ground state.", "Sm is calculated as trivalent, with its 4f electrons held in the core, so their moment and levels are left out. Its PAW file is pslibrary's, regenerated with an added f projector that was set by agreement with VASP.", "Sm's empty 4f level may really lie below the conduction band, and narrow the gap.", "Without spin–orbit coupling, a narrow gap in r²SCAN+rVV10 of a compound of Sb, Te, Hg or Tl can be too wide as well as too narrow.", "With spin–orbit coupling a gap in r²SCAN+rVV10 is usually too narrow, so it needn't be nearer the real one than the gap without.", "The ground state's values with spin–orbit coupling are our DFT code's without it, plus the changes that VASP finds in r²SCAN, since our DFT code can't add it with our PAW files that hold 4f electrons in the core."], "caution": "The crystal's structure or ground state is in some doubt; see the notes after the results.", "values": {"filled_shells": {"Tl 6s": {"electrons_per_atom": 1.9, "centre_eV": -4.68, "lower_mark_eV": -6.0, "upper_mark_eV": -0.9}, "Tl 6p": {"electrons_per_atom": 1.0, "centre_eV": null, "lower_mark_eV": null, "upper_mark_eV": -1.1}, "Sm 5d": {"electrons_per_atom": 1.8, "centre_eV": null, "lower_mark_eV": null, "upper_mark_eV": -0.5}, "Sb 5s": {"electrons_per_atom": 1.9, "centre_eV": -8.15, "lower_mark_eV": -12.2, "upper_mark_eV": -0.7}, "Sb 5p": {"electrons_per_atom": 2.4, "centre_eV": null, "lower_mark_eV": null, "upper_mark_eV": -2.3}, "Se 4p": {"electrons_per_atom": 4.5, "centre_eV": -2.41, "lower_mark_eV": -5.2, "upper_mark_eV": -0.8}}, "shares_within_0.3_eV_of_the_valence_band_top_percent": {"Se 4p": 61, "Tl 6s": 13, "Sb 5s": 11, "Sm 5d": 7, "Tl 6p": 3, "Sb 5p": 2, "the rest": 3}, "shares_within_0.3_eV_of_the_conduction_band_bottom_percent": {"Tl 6p": 49, "Sb 5p": 24, "Se 4p": 9, "Tl 6s": 1, "Sm 5d": 1, "the rest": 16}, "shares_of_the_highest_filled_state_percent": {"Se 4p": 66, "Tl 6s": 17, "Sb 5p": 11, "Tl 6p": 2, "the rest": 4}, "shares_of_the_lowest_empty_state_percent": {"Tl 6p": 53, "Sb 5p": 26, "Se 4p": 4, "the rest": 17}}, "structure": {"cell": {"a": 7.254, "b": 12.558, "c": 7.942, "beta": 107.7}, "sites": [["Tl", "2a", 0, 0, 0], ["Tl", "4g", 0, 0.3362, 0], ["Sm", "2d", 0, 0.5, 0.5], ["Sb", "4h", 0, 0.1665, 0.5], ["Se", "4i", 0.2315, 0, 0.7084], ["Se", "8j", 0.2397, 0.3314, 0.7123]], "relaxed_in": "r²SCAN+rVV10", "starting_structure": "a calculated one from the Alexandria database"}, "ground_state": {"method": "r²SCAN+rVV10", "program": "our DFT code", "energy_above_hull_meV_per_atom": 6, "magnetic_order_without_4f_moments": "none"}, "notes_on_the_results": {"notes": ["Part of Tl 6p lies far down, among the s bands, which pull its lower mark down to −12.9 eV, and can pull its centre too, which comes out at −4.53 eV, so neither is given as a value.", "Part of Sm 5d lies far down, among the s bands, which pull its lower mark down to −11.6 eV, and can pull its centre too, which comes out at −3.21 eV, so neither is given as a value.", "Part of Sb 5p lies far down, among the s bands, which pull its lower mark down to −10.6 eV, and can pull its centre too, which comes out at −4.15 eV, so neither is given as a value.", "The remaining notes are on the crystal's structure and ground state.", "The ground state's band edges weren't searched for again with spin–orbit coupling, so its gap with that may be too wide."]}, "run_times": {"this_property": ["Our DFT code, r²SCAN+rVV10 single point with density of states (12 atoms, 4×4×4 k-mesh, 648-point k-mesh for the density of states): 52 s on 16 vCPUs (Intel Xeon)."]}}